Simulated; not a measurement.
{"subject": "Segregation of Ni to the coincidence interface of Ir(111) with Ta-terminated WC-type TaN(0001)", "series": ["Guests at the coincidence interface of Ir(111) with Ta-terminated WC-type TaN(0001), in which the guest changes", "Ni at the interfaces of Ir (fcc), in which the other material or the faces that meet changes"], "method": "Plane-wave PAW r²SCAN, at a cutoff of 570 eV, with no spin–orbit coupling, zero-point energy or entropy. The periodic cell has 187 sites and one guest for every 1.02 nm² of the interface, 10.9 Å from its images. Its size is fixed, and its second interface, whose atoms are held, is 13.4 Å away across the Ir. The learned potential PET-MAD proposed forms at the interface from 27 starts. r²SCAN relaxed 7 of those forms, mostly the likeliest to be lowest. The perfect crystal, in a cell of 108 sites, was searched likewise. The starts had the guest both on sites and in holes, and an atom that it replaces goes to the perfect crystal. A guest beside a vacancy wasn't tried, and a large one may lie lower there. Nor was it tried on the sites of the TaN or inside that, where it may lie lower. Relaxations ran to 0.015 eV/Å, looser than the program's default, on 4 k-points with a Gaussian smearing of 0.25 eV. Each energy is a single point on 25 k-points, at a smearing of 0.15 eV, with a search for lower electronic states, extrapolated to no smearing. In those the program solves a few k-points and interpolates to the rest, which isn't its default, and the search's trials take a coarser mesh. The other cells' meshes are about as dense. The other methods are such single points on r²SCAN's lowest structures, scaled to their own volume of Ir: PBEsol (480 eV, lengths × 0.9959) and RPBE (480 eV, lengths × 1.011). Neighbours are an element's atoms up to 1.25 times as far as its nearest. A segregation energy is a form's energy less that of the guest's lowest form in the perfect crystal, so a negative one means that the interface binds it. Whether the guest would dissolve or precipitate isn't tested.", "known_errors": "In our tests on 6 cases at interfaces, twice the area moved the lowest segregation energy by 0.04 eV on average (8% of the mean size, and at most 0.11 eV), and the change in the work of separation by 0.07 eV on average (8% of the mean size, and at most 0.18 eV). Harder searches on other potentials found a form over 0.05 eV lower, in the bulk or at the interface, in none of 20 random cases, and on the faces in 4 of 20. None of those tests had a compound wire or SiO2. ", "lab_check": "Too few measurements could be compared to pass or fail our segregation energies at interfaces. Against the only one, a loosely measured enthalpy at Al's interface with Al₂O₃, r²SCAN bound the guest too weakly, by 57% of the measured size.", "clean_interface": {"method": "r²SCAN", "surface_cells_of_wire_and_partner": [16, 13], "angle_between_their_shortest_lattice_vectors_deg": 13.9, "wire_strain_percent": 0, "partner_principal_strains_percent": [2.7, 2.7], "wire_thickness_A": 13.4, "partner_thickness_A": 10.9, "wire_atoms_in_a_full_layer": 16, "wire_atoms_added_at_the_interface": 0, "wires_outer_layers": [{"atoms": 16, "spacing_from_the_partners_first_layer_A": 2.27}], "pairs_across_the_interface": {"Ir-N": {"shortest_A": 3.61}, "Ir-Ta": {"shortest_A": 2.5, "within_3.73_A": {"pairs_per_nm2": 52.7, "mean_A": 3.01}}}, "work_of_separation_J_m2": 6.1, "work_of_parting_one_layer_within_the_wire_J_m2": 3.76, "found_by": "learned potentials' searches over translations and the number of the wire's atoms, with the lowest forms relaxed in r²SCAN. The orientation and termination were chosen, and the interface was kept sharp."}, "in_the_perfect_crystal": [{"form": "in place of Ir", "r²SCAN": {"site_without_the_guest": {"neighbours": "12 Ir at a mean 2.72 Å", "Voronoi_volume_A3": 14.2}, "guest_to_neighbours_A": {"Ir": [2.7, 2.7, 2.7, 2.7, 2.7, 2.7, 2.7, 2.7, 2.7, 2.7, 2.7, 2.7]}, "guest_Voronoi_volume_A3": 14.0, "largest_move_of_the_host_A": 0.02, "guest_Bader_charge_e": 0.38, "guest_Hirshfeld_moment_muB": 0.62}, "PBEsol": {"guest_Hirshfeld_moment_muB": 0.0}, "RPBE": {"guest_Hirshfeld_moment_muB": 0.0}}], "at_the_interface": [{"form": "in place of Ir, 1.3 Å from the plane", "such_places_per_nm2": 2.93, "r²SCAN": {"site_without_the_guest": {"neighbours": "1 Ta at a mean 2.50 Å and 9 Ir at a mean 2.70 Å", "Voronoi_volume_A3": 14.7}, "guest_to_neighbours_A": {"Ta": [2.46], "Ir": [2.57, 2.58, 2.62, 2.66, 2.66, 2.67, 2.69, 2.7, 2.75]}, "guest_Voronoi_volume_A3": 14.0, "largest_move_of_the_host_A": 0.13, "guest_Bader_charge_e": 0.07, "guest_Hirshfeld_moment_muB": 0.0, "segregation_energy_eV": -0.31}, "PBEsol": {"guest_Hirshfeld_moment_muB": 0.0}, "RPBE": {"guest_Hirshfeld_moment_muB": 0.0}}, {"form": "in place of Ir, 3.5 Å from the plane (the tightest site)", "such_places_per_nm2": 2.93, "r²SCAN": {"site_without_the_guest": {"neighbours": "12 Ir at a mean 2.71 Å", "Voronoi_volume_A3": 14.1}, "guest_to_neighbours_A": {"Ir": [2.6, 2.62, 2.66, 2.66, 2.67, 2.68, 2.71, 2.71, 2.74, 2.76, 2.76, 2.78]}, "guest_Voronoi_volume_A3": 13.8, "largest_move_of_the_host_A": 0.07, "guest_Bader_charge_e": 0.33, "guest_Hirshfeld_moment_muB": 0.22, "segregation_energy_eV": -0.23}}, {"form": "in place of Ir, 3.4 Å from the plane", "such_places_per_nm2": 2.93, "r²SCAN": {"site_without_the_guest": {"neighbours": "12 Ir at a mean 2.73 Å", "Voronoi_volume_A3": 14.4}, "guest_to_neighbours_A": {"Ir": [2.64, 2.66, 2.69, 2.69, 2.7, 2.7, 2.7, 2.71, 2.71, 2.76, 2.81, 2.89]}, "guest_Voronoi_volume_A3": 14.2, "largest_move_of_the_host_A": 0.07, "guest_Bader_charge_e": 0.36, "guest_Hirshfeld_moment_muB": 0.54, "segregation_energy_eV": -0.15}}, {"form": "in place of Ir, 3.4 Å from the plane", "such_places_per_nm2": 0.98, "r²SCAN": {"site_without_the_guest": {"neighbours": "12 Ir at a mean 2.73 Å", "Voronoi_volume_A3": 14.3}, "guest_to_neighbours_A": {"Ir": [2.68, 2.68, 2.68, 2.69, 2.69, 2.69, 2.7, 2.7, 2.7, 2.77, 2.77, 2.77]}, "guest_Voronoi_volume_A3": 14.1, "largest_move_of_the_host_A": 0.03, "guest_Bader_charge_e": 0.36, "guest_Hirshfeld_moment_muB": 0.47, "segregation_energy_eV": -0.12}}, {"form": "in place of Ir, 3.4 Å from the plane", "such_places_per_nm2": 2.93, "r²SCAN": {"site_without_the_guest": {"neighbours": "12 Ir at a mean 2.73 Å", "Voronoi_volume_A3": 14.4}, "guest_to_neighbours_A": {"Ir": [2.67, 2.68, 2.68, 2.69, 2.7, 2.71, 2.71, 2.72, 2.75, 2.76, 2.77, 2.78]}, "guest_Voronoi_volume_A3": 14.2, "largest_move_of_the_host_A": 0.05, "guest_Bader_charge_e": 0.36, "guest_Hirshfeld_moment_muB": 0.45, "segregation_energy_eV": -0.09}}, {"form": "in place of Ir, 3.4 Å from the plane", "such_places_per_nm2": 2.93, "r²SCAN": {"site_without_the_guest": {"neighbours": "12 Ir at a mean 2.72 Å", "Voronoi_volume_A3": 14.3}, "guest_to_neighbours_A": {"Ir": [2.59, 2.62, 2.66, 2.67, 2.69, 2.71, 2.71, 2.71, 2.73, 2.76, 2.78, 2.88]}, "guest_Voronoi_volume_A3": 14.0, "largest_move_of_the_host_A": 0.13, "guest_Bader_charge_e": 0.35, "guest_Hirshfeld_moment_muB": 0.39, "segregation_energy_eV": -0.07}}, {"form": "in place of Ir, 1.2 Å from the plane (the roomiest site)", "such_places_per_nm2": 2.93, "r²SCAN": {"site_without_the_guest": {"neighbours": "2 Ta at a mean 2.80 Å and 9 Ir at a mean 2.74 Å", "Voronoi_volume_A3": 15.0}, "guest_to_neighbours_A": {"Ta": [2.54], "Ir": [2.58, 2.62, 2.64, 2.68, 2.7, 2.7, 2.74, 2.77, 2.83]}, "guest_Voronoi_volume_A3": 14.5, "largest_move_of_the_host_A": 0.12, "guest_Bader_charge_e": 0.09, "guest_Hirshfeld_moment_muB": 0.0, "segregation_energy_eV": -0.06}}], "lowest_form": {"segregation_energy_eV": {"r²SCAN": -0.31, "PBEsol": -0.38, "RPBE": -0.28}, "agreement": "The methods agree on the sign. In r²SCAN, PBEsol and RPBE the interface binds the guest. They span 0.10 eV, or 26% of the largest."}, "cohesion": {"method": "The cell is parted between its two materials by 13 Å of vacuum, with a dipole correction, and relaxed. The change in the work of separation is the guest's energy on the faces less that in its lowest form at the interface (Rice and Wang's measure), so a positive one strengthens it and a negative one embrittles it. This is ideal brittle parting, with no plasticity, and it matters only as far as the guest gathers there. r²SCAN relaxed 5 of the potential's forms on the faces. The two materials stay joined at the cell's second interface.", "lab_check": "This sort missed its lab check, of the sign of a guest's effect on adhesion. With the guest in the lowest form that counted on either face, r²SCAN (in some cases r²SCAN+rVV10) had the right sign in 12 of 13 cases where it lowers a measured adhesion, and in 6 of 11 where it raises one (3 of 11 before we found values on oxides' faces unsound, and stopped counting them). With the guest kept on the wire's face those were 9 of 13 and 9 of 11. Most of the measurements are loose, and a bare face can be far more reactive than a real one.", "doubts": ["Some of these results are doubtful; see the notes after them."], "with_the_guest_on_the_face_of_the_wire": {"form": "in place of Ir, 2.2 Å beneath the outermost plane of the face of Ir", "r²SCAN": {"site_without_the_guest": {"neighbours": "12 Ir at a mean 2.71 Å", "Voronoi_volume_A3": 14.0}, "guest_to_neighbours_A": {"Ir": [2.64, 2.64, 2.65, 2.67, 2.67, 2.67, 2.71, 2.71, 2.72, 2.72, 2.72, 2.72]}, "guest_Voronoi_volume_A3": 13.7, "largest_move_of_the_host_A": 0.05, "guest_Bader_charge_e": 0.44, "guest_Hirshfeld_moment_muB": 0.79, "change_in_work_function_eV": -0.02, "segregation_energy_eV": -0.27}, "PBEsol": {"guest_Hirshfeld_moment_muB": 0.0}, "RPBE": {"guest_Hirshfeld_moment_muB": 0.0}, "change_in_work_of_separation_eV_per_guest": {"r²SCAN": 0.04, "PBEsol": 0.19, "RPBE": 0.08}}, "with_the_guest_on_the_face_of_the_other_material": {"form": "added, 1.8 Å beyond the outermost plane of the face of TaN", "r²SCAN": {"guest_to_neighbours_A": {"Ta": [2.47, 2.48, 2.48], "N": [3.2]}, "largest_move_of_the_host_A": 0.03, "guest_Bader_charge_e": -0.62, "guest_Hirshfeld_moment_muB": 0.61, "change_in_work_function_eV": -0.3}, "PBEsol": {"guest_Hirshfeld_moment_muB": 0.0}, "RPBE": {"guest_Hirshfeld_moment_muB": 0.0}}, "notes_on_the_results": {"doubts": ["In r²SCAN, on the faces, the cell without the guest is magnetic, which may be an artefact.", "The clean Ir parts more easily within itself, so this isn't where the joint would break, and its own atoms may also gain by staying on the other face."]}}, "structure": {"about": "The lowest form at the interface, relaxed in r²SCAN, in Å, from the guest outwards. The interface is normal to z.", "cell": [[10.875, 0.0, 0.0], [-5.437, 9.418, 0.0], [-5.437, 3.139, 24.319]], "atoms": "Ni 0.00 0.00 0.00; Ta 0.47 -0.12 2.41; Ir -1.32 0.80 -2.05; Ir 0.00 -1.58 -2.03; Ir 1.41 0.73 -2.08; Ir 1.46 2.22 0.12; Ir -2.65 0.11 0.24; Ir 1.28 -2.33 0.27; Ir -1.21 2.40 0.13; Ir 2.69 -0.10 0.21; Ir -1.38 -2.36 0.27; Ta -2.48 -0.92 2.52; Ta -1.82 1.97 2.51; Ir -2.69 -1.53 -2.00; Ir 0.11 3.13 -2.06; Ir 2.76 -1.61 -2.03; Ta -0.33 -3.02 2.54; Ta 1.19 2.91 2.51; N -1.27 0.35 3.95; Ta 3.31 0.73 2.50; Ta 2.54 -2.30 2.50; N 1.65 1.13 3.93; N 0.85 -1.79 3.96; Ir -1.32 -0.78 -4.24; Ir 0.05 1.56 -4.27; Ir 1.39 -0.82 -4.25; Ir -2.64 3.16 -2.01; Ir -4.04 0.79 -2.02; Ir -1.32 -3.93 -1.97; Ir 1.40 -3.92 -1.98; Ir -3.92 2.45 0.33; Ir 4.11 0.74 -2.00; Ir 2.80 3.10 -2.02; Ir -4.02 -2.31 0.28; Ir 0.18 4.67 0.25; Ir 4.16 -2.39 0.29; N -0.48 3.27 3.96; N -2.08 -2.55 4.00; Ir -2.69 1.58 -4.23; Ir 0.04 -3.16 -4.21; Ir 2.76 1.56 -4.24; Ta 0.41 -0.11 5.35; Ir -5.41 -0.03 0.28; Ir 2.79 -4.64 0.28; Ta -4.70 1.32 2.52; N 3.75 -1.06 3.95; Ta -3.35 -3.68 2.51; Ta -0.95 4.93 2.51; N -4.20 -0.36 3.96; N -3.40 2.53 4.00; Ir -2.66 -3.14 -4.22; Ir -4.04 -0.78 -4.23; Ir -1.31 3.91 -4.24; Ir 4.11 -0.80 -4.23; Ir 1.43 3.93 -4.24; Ir 2.75 -3.17 -4.22; Ta -2.51 -0.85 5.38; Ta -1.69 2.05 5.38; Ir 5.49 -1.58 -2.03; Ir 4.17 -3.93 -2.01; Ta 5.42 -1.56 2.51; Ta 1.23 2.79 5.38; N 2.48 4.02 3.99; Ta -0.42 -3.01 5.39; Ta -3.83 4.17 2.55; N 2.89 -3.98 3.99; Ta 2.50 -2.27 5.38; Ta 3.33 0.62 5.38; Ir 0.05 -0.01 -6.46; Ir -5.37 3.13 -1.98; N -1.25 0.36 6.81; Ir -2.67 -0.02 -6.45; Ir -1.34 2.34 -6.46; Ir -1.31 -2.37 -6.46; Ir 1.39 -2.36 -6.46; Ir 2.76 0.02 -6.45; Ir 1.39 2.36 -6.46; Ir -4.04 3.92 -4.21; Ir -5.41 1.58 -4.22; Ir -6.66 2.28 0.30; N 0.84 -1.79 6.81; N 1.66 1.10 6.81; Ir -5.39 4.70 0.41; Ta -4.62 1.33 5.39; Ta -0.86 4.96 5.38; Ta -3.36 -3.74 5.38; N -2.10 -2.53 6.82; N -0.43 3.26 6.82; Ir 5.49 -3.15 -4.23; N -6.29 1.85 4.00; N 5.83 -3.25 3.95; Ta 5.42 -1.56 5.38; Ta -3.78 4.23 5.40; N 3.76 -1.07 6.81; Ir -4.05 2.35 -6.45; Ir 4.10 -2.36 -6.42; Ir 0.03 -4.71 -6.46; N -4.19 -0.36 6.82; N -3.35 2.53 6.82; Ir 4.12 2.37 -6.45; Ta -6.73 3.60 2.55; Ir 6.87 -3.91 -2.03; N -5.45 4.72 4.01; Ta 0.43 -0.11 8.25; Ir 5.48 0.01 -6.42; Ir 2.73 -4.72 -6.45; Ta -2.50 -0.85 8.25; Ta -1.67 2.05 8.26; Ta -0.41 -3.01 8.24; Ta 1.24 2.79 8.26; Ir -1.31 0.76 -8.68; Ir 0.05 -1.55 -8.68; Ir 1.39 0.82 -8.68; Ir -6.74 3.92 -4.21; Ta 2.52 -2.28 8.25; Ta 3.35 0.62 8.25; N -2.52 5.44 6.82; Ir -2.66 -1.61 -8.64; Ir 2.76 -1.52 -8.65; Ir 0.00 3.13 -8.68; Ir -8.06 4.57 0.30; Ta -6.71 3.52 5.40; N -6.28 1.82 6.82; Ta -4.60 1.33 8.25; N 5.84 -3.25 6.82; Ir -4.02 0.74 -8.65; Ir -2.69 3.10 -8.67; Ir 4.12 0.84 -8.64; Ir 2.72 3.15 -8.67; Ir 1.37 -3.91 -8.69; Ir -1.35 -3.94 -8.69; Ta -0.85 4.95 8.25; Ir 5.45 -4.72 -6.44; Ir 6.84 -2.37 -6.42; N -1.22 0.34 9.68; N 0.88 -1.82 9.64; N 1.69 1.13 9.68; N -5.44 4.72 6.82; Ta -3.77 4.22 8.24; Ta -5.44 -1.56 8.25; N -2.06 -2.55 9.64; N -0.45 3.25 9.68; Ir 5.46 -1.57 -8.58; Ir 4.05 -3.94 -8.64; N 3.78 -1.07 9.67; N -3.37 2.52 9.64; N -4.17 -0.37 9.67; Ir -5.39 3.14 -8.69; Ir -1.27 -0.88 -10.98; Ir 1.50 -0.67 -11.00; Ta 0.57 -0.16 11.13; Ir 0.01 1.57 -11.06; Ta -6.70 3.51 8.24; N -2.53 5.42 9.64; Ir -2.68 1.40 -11.00; Ta -2.41 -0.91 11.13; Ir 0.00 -3.18 -10.97; Ta -1.78 1.96 11.13; Ir 8.19 -4.71 -6.45; Ir 2.77 1.70 -10.98; Ta -0.33 -3.04 11.10; N -8.39 3.99 6.82; Ta 1.23 2.92 11.13; Ir 4.18 -0.71 -10.79; N -6.26 1.85 9.64; Ir 2.67 -3.04 -10.92; Ta 2.56 -2.35 11.13; Ir 6.76 -3.94 -8.65; N 5.85 -3.26 9.67; N -5.43 4.71 9.62; Ta -4.66 1.32 11.13; Ta -0.93 4.91 11.13; Ir 1.33 -5.46 -10.97; Ir 5.56 1.57 -10.92; Ir 5.34 -3.10 -10.79; Ta -3.82 4.17 11.10; Ta -5.43 -1.57 11.11; Ir 6.82 -0.89 -10.79; Ir 3.96 -5.52 -10.98; Ta -8.79 5.68 8.25; N -8.36 4.02 9.64; Ta -7.50 0.72 11.13; Ta -6.70 3.59 11.10; Ir 6.64 -5.43 -11.00; Ir 8.11 -3.24 -10.92; Ta -8.75 5.74 11.13; Ir 9.57 -5.48 -10.97"}, "run_times": ["relaxations with the learned potential PET-MAD, which propose the guest's sites, 3 runs (108 to 187 atoms): 99 to 180 s each on 16 vCPUs (AMD EPYC, Intel Xeon).", "r²SCAN relaxation (108 atoms): 135 s on 8 vCPUs (AMD EPYC).", "r²SCAN relaxation, 5 runs (108 to 187 atoms): 17 to 78 s each on one H100.", "r²SCAN single point, with a search for lower electronic states, in the DFT code (108 atoms): 302 s on 16 vCPUs (AMD EPYC).", "r²SCAN single point, with a search for lower electronic states, in the DFT code, 12 runs (108 to 188 atoms): 31 to 200 s each on one H100.", "PBEsol stresses of the perfect crystal, for its lattice, in the DFT code (1 atoms): 5 s on 16 vCPUs (AMD EPYC).", "PBEsol single point, with a search for lower electronic states, in the DFT code (108 atoms): 304 s on 16 vCPUs (Intel Xeon 6975P-C).", "PBEsol single point, with a search for lower electronic states, in the DFT code, 3 runs (108 to 187 atoms): 21 to 55 s each on one H200.", "RPBE stresses of the perfect crystal, for its lattice, in the DFT code (1 atoms): 5 s on 16 vCPUs (AMD EPYC).", "RPBE single point, with a search for lower electronic states, in the DFT code (108 atoms): 351 s on 16 vCPUs (Intel Xeon 6975P-C).", "RPBE single point, with a search for lower electronic states, in the DFT code, 3 runs (108 to 187 atoms): 22 to 76 s each on one H200.", "r²SCAN relaxation (187 atoms): 408 s on 16 vCPUs (AMD EPYC).", "r²SCAN relaxation, in which at least one calculation stopped for want of memory, 7 runs: 370 to 613 s each on 16 vCPUs (AMD EPYC, Intel Xeon).", "r²SCAN relaxation, 11 runs (187 to 188 atoms): 523 to 2,868 s each on 32 vCPUs (AMD EPYC, Intel Xeon, Intel Xeon 6975P-C).", "r²SCAN single point, with a search for lower electronic states, in the DFT code (187 atoms): 1,683 s on 32 vCPUs (AMD EPYC).", "PBEsol single point, with a search for lower electronic states, in the DFT code, 4 runs (187 to 188 atoms): 51 to 98 s each on one H100.", "RPBE single point, with a search for lower electronic states, in the DFT code, 4 runs (187 to 188 atoms): 77 to 103 s each on one H100.", "r²SCAN relaxation (187 atoms): 54 s on one H200.", "r²SCAN single point, with a search for lower electronic states, in the DFT code (187 atoms): 296 s on one H200."]}